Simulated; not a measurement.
{"formula": "Ni9AlAs2", "space_group": "P4/mmm", "property": "plasma frequency and Fermi velocity", "method": {"name": "r²SCAN", "program": "The DFT code and BoltzTraP2 26.3.1", "known_error": "In our tests on 28 metals, its plasma frequencies missed the measured ones by 13% in the median and were mostly too high, most of all in the magnets Fe and FeSn, at 1.7 and 2.6 times the measured."}, "notes": ["BoltzTraP2 interpolated the bands from 164 irreducible k-points. The sums over the Fermi surface are at 300 K, without spin–orbit coupling. The plasma frequency is Drude's, unscreened. All electrons are taken to have one mean free path λ, which isn't calculated. Correlations that make electrons heavier are left out."], "structure": {"cell": {"a": 3.535, "c": 10.637}, "sites": [["Ni", "1a", 0, 0, 0], ["Ni", "2e", 0, 0.5, 0.5], ["Ni", "2g", 0, 0, 0.3359], ["Ni", "4i", 0, 0.5, 0.1674], ["Al", "1c", 0.5, 0.5, 0], ["As", "2h", 0.5, 0.5, 0.3287]], "relaxed_in": "r²SCAN", "starting_structure": "a calculated one from the Alexandria database"}, "values": {"plasma_frequency_eV": 2.34, "rms_fermi_velocity_1e5_m_per_s": 2.38, "resistivity_times_mean_free_path_1e-16_ohm_m2": 23.3, "lowest_plasma_frequency_eV": 1.89, "highest_plasma_frequency_eV": 2.53, "resistivity_times_mean_free_path_along_best_axis_1e-16_ohm_m2": 20.4, "resistivity_times_mean_free_path_along_worst_axis_1e-16_ohm_m2": 32.5}, "ground_state": {"method": "r²SCAN", "program": "dft", "energy_above_hull_meV_per_atom": 41, "magnetic_order": "none"}, "notes_on_the_results": {"notes": ["The plasma frequency is 2.53 eV in the ab plane and 1.89 along c, with a root mean square of 2.34. On their own k-mesh, these sums have 0.41 states per eV and atom at the Fermi level.", "The resistivity times λ is 20.4 × 10⁻¹⁶ Ω m² in the ab plane and 32.5 along c, with a harmonic mean of 23.3."]}, "run_times": {"this_property": ["r²SCAN single point with band energies (12 atoms, 324 k-points, bands at 72 k-points): 20 s on 4 vCPUs (AMD EPYC).", "r²SCAN single point with band energies, 2 runs (12 atoms, 324 k-points): 12 s (bands at 164 k-points) and 19 s (bands at 320 k-points) on 16 vCPUs (AMD EPYC).", "BoltzTraP2, band interpolation and Boltzmann transport, 2 runs (12 atoms, 11 bands): 3 s (72 irreducible k-points) and 3 s (164 irreducible k-points) on 4 vCPUs (Intel Xeon).", "Together these used 10 vCPU-minutes."]}}